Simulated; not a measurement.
{"formula": "Rb2Au2Sn", "space_group": "C2/c", "property": "optical response and colour of a metal", "method": {"name": "r²SCAN", "program": "our DFT code", "known_error": "In our tests on 21 metals, its reflectance near 633 nm missed the measured one by 4 percentage points in the median, but by 19 to 28 in copper, TiN and AuAl₂, and in an earlier test by 38 in VN."}, "notes": ["The spectrum is that of independent particles, without local fields or spin–orbit coupling. The free electrons' damping isn't calculated, but taken as 0.1 eV. The transitions between bands are smeared by 0.1 eV, and their lifetimes, which would smooth peaks and dips, are left out.", "A reflectance is a flat surface's at normal incidence, and the colour is that of its mirror reflection in daylight. They and ε are means over polarisations. The film is free-standing and has that mean ε, and the sunlight is AM1.5G. The sphere is far smaller than the wavelength, and a value for a range is a mean over photon energy. The dip is the lowest clear local minimum from 390 to 750 nm, and its place is only rough.", "r²SCAN puts the filled d bands of Au too high, so any transitions from them begin too low, in a true metal by some tenths of an eV.", "The lowest plasmon is taken as the first energy at which ε₁ rises through zero with an ε₂ under 2, or under 5 if that zero is sharp. The strongest peak of energy loss can lie far higher."], "caution": "The crystal's structure or ground state is in some doubt; see the notes after the results.", "values": {"unscreened_plasma_energy_of_free_electrons_eV": 2.44, "least_unscreened_plasma_energy_over_polarisations_eV": 1.93, "polarisation_of_plasmon_and_onset": "in the direction in which the crystal conducts best", "lowest_plasmon_eV": 7.2, "interband_onset_eV": null, "reflectance_percent": {"450 nm": 50, "550 nm": 47, "633 nm": 46, "650 nm": 46}, "permittivity_at_633_nm": {"ε1": -0.99, "ε2": 13}, "dip_in_reflectance": {"wavelength_nm": 690, "reflectance_percent": 45}, "interband_ε2": {"0.5 eV": 27, "0.75 eV": 32, "1 eV": 25, "1.25 eV": 21, "1.5 eV": 15, "2 eV": 13, "3 eV": 5.4, "5 eV": 3.7}, "plasmonic_quality_−ε1/ε2_at_633_nm": 0.08, "colour_CIELAB": {"L*": 74, "a*": 1, "b*": -3, "C*": 3}, "sunlight_absorbed_by_an_opaque_piece_percent": 51, "daylight_through_a_10_nm_film_percent": 40, "width_of_hyperbolic_range_eV": 0.0, "absorption_of_a_small_sphere_in_water_um2_per_um3": {"400 to 700 nm": 24, "700 to 1350 nm": 7.3}, "mean_interband_ε2_from_800_to_2500_nm": 24}, "structure": {"cell": {"a": 11.243, "b": 7.143, "c": 8.069, "beta": 99.99}, "sites": [["Rb", "8f", 0.1442, 0.1229, 0.126], ["Au", "8f", 0.1391, 0.3514, 0.4993], ["Sn", "4e", 0, 0.5745, 0.25]], "relaxed_in": "r²SCAN", "starting_structure": "a calculated one from the Alexandria database"}, "ground_state": {"method": "r²SCAN", "program": "our DFT code", "energy_above_hull_meV_per_atom": 76, "magnetic_order": "none"}, "repeats": [{"of": "a metal's optical spectrum", "report": ["Where the record gives no value, any figure that this repeat has for it isn't a value either.", "Optical spectrum by independent particles, in VASP with r²SCAN, on the structure that r²SCAN relaxed in our DFT code, without local fields or spin–orbit coupling. It takes from our DFT code what the highest bands add to ε₁. The free electrons' damping isn't calculated, but taken as 0.1 eV. VASP smears the transitions by 0.25 eV, against 0.1 in our DFT code, so more of the lowest ones' absorption can show at 0.5 eV.", "The free electrons' plasma energy is 2.36 eV (3.1 at 35° from c, 2.0 at 45° from a and 1.7 along b). The plasmon is given for light polarised in the direction in which the crystal conducts best. That polarisation's ε₁ first rises through zero at 0.42 eV, but with an ε₂ of 46 that is too damped to count as a plasmon. The lowest zero that is sharp, or has little loss, is the plasmon at 7.22 eV.", "The transitions between bands give a mean ε₂ of 23 at 0.5 eV, 25 at 1 eV, 12 at 2 eV, 5.5 at 3 eV and 3.8 at 5 eV. Up to 8 eV, it has peaks of 26 at 0.8 eV and 4.4 at 4.6 eV. For light polarised in the direction in which the crystal conducts best, their ε₂ is already over 1 at 0.3 eV, the lowest energy that is looked at, so no onset is given. A clear window, in which it stays under 1 just above the plasmon, is looked for only where the plasmon lies under 5 eV.", "At 633 nm (1.96 eV) the mean ε is −1.1 + 12i, so that −ε₁/ε₂ is 0.09, and a flat surface reflects 46%, as a mean over polarisations. By axis, ε is −9.7 + 17i at 26° from c, 2.1 + 12i at 36° from a and 4.1 + 7.0i along b. With the polarisation, the reflectance runs from 30 to 64%, a contrast of 35 points by the unrounded values.", "It reflects 49% at 450 nm, 46% at 550 nm and 46% at 650 nm. In daylight that is a lightness L* of 74, with a* = 0 (red is positive and green negative) and b* = −2 (yellow is positive and blue negative), for a chroma of 2.", "An opaque piece absorbs 52% of sunlight (AM1.5G), and a free film 10 nm thick, with its ε averaged over directions, would pass 40% of daylight.", "A sphere of it in water, far smaller than the wavelength, has a cross-section for absorption, in μm² for each μm³, of 23 from 400 to 700 nm and 7.1 from 700 to 1350 nm, as means over photon energy. Between 0.5 and 5 eV its most prominent peak is at 3.57 eV, where it is 82 and ε is −2.8 + 2.2i for the polarisation that absorbs most. The sphere's plasmon needs ε₁ near −3.5 and a small ε₂.", "From 800 to 2500 nm the transitions between bands give a mean ε₂ of 23. Within that range their ε₂ is 23 at 0.5 eV, 26 at 0.75 eV, 25 at 1 eV, 21 at 1.25 eV and 15 at 1.5 eV.", "From 0.92 eV to 6.46 eV, ε₁ is negative for one polarisation and positive for another, and that is the widest of several such stretches. But to count as hyperbolic it has to be larger in size than ε₂ in both, and no such range is 0.05 eV wide. Within that stretch it comes nearest at 2.42 eV, where ε is −11 + 9.4i at 24° from c and 4.7 + 6.0i along b.", "These values are from the mean of the spectra on several k-meshes, whose plasma energies are 2.3, 2.4 and 2.4 eV."]}], "notes_on_the_results": {"notes": ["The free electrons' plasma energy is 2.44 eV (3.1 at 39° from a, 2.1 at 49° from c and 1.9 along b). The plasmon is given for light polarised in the direction in which the crystal conducts best. That polarisation's ε₁ first rises through zero at 0.35 eV, but with an ε₂ of 52 that is too damped to count as a plasmon. The lowest zero that is sharp, or has little loss, is the plasmon at 7.20 eV.", "Up to 8 eV, the mean ε₂ of the transitions between bands has local peaks of 33 at 0.7 eV and 4.6 at 4.6 eV. For light polarised in the direction in which the crystal conducts best, the ε₂ of the transitions between bands is already over 1 at 0.3 eV, the lowest energy that is looked at, so no onset is given. A clear window, in which it stays under 1 just above the plasmon, is looked for only where the plasmon lies under 5 eV.", "At 633 nm, by axis, ε is −9.4 + 18i at 24° from c, 2.5 + 13i at 34° from a and 3.9 + 7.6i along b. Depending on the polarisation, the reflectance runs from 31 to 64%, a contrast of 33 points.", "Between 0.5 and 5 eV, a small sphere of it in water absorbs with its most prominent peak at 3.59 eV, where its cross-section for each volume is 88 μm² per μm³ and ε is −2.8 + 2.1i for the polarisation that absorbs most. The sphere's plasmon needs ε₁ near −3.5 and a small ε₂.", "From 0.72 eV to 6.44 eV, ε₁ is negative for one polarisation and positive for another, and that is the widest of several such stretches. But to count as hyperbolic it has to be larger in size than ε₂ in both, and no such range is 0.05 eV wide. Within that stretch it comes nearest at 2.44 eV, where ε is −12 + 8.6i at 24° from c and 5.4 + 5.7i along b.", "The remaining notes are on the crystal's structure and ground state.", "The crystal lies 76 meV per atom above another structure of this formula, one from our own calculations in space group Cc."]}, "run_times": {"this_property": ["Our DFT code, r²SCAN single point with independent-particle optics (10 atoms, 192 k-points, 157 bands, k·p interpolation between the k-points): 2.0 min on 16 vCPUs (Intel Xeon)."]}}